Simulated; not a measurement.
{"formula": "CoSn3", "space_group": "Cmce", "property": "dilute substitutional solute", "of": {"solute": "Si"}, "method": {"name": "r²SCAN supercell, relaxed in a fixed cell and corrected for its strain", "program": "dft", "known_error": "In pure non-magnetic metals, plain r²SCAN missed 22 measured heats of solution by 0.13 eV on average and up to 0.5, 32 changes of volume by 0.6 Å³ and up to 3.8, with transition metals' the worst, and 18 bindings with a vacancy by 0.07 eV and up to 0.2, and all three heats at saturation were 0.3 to 0.7 eV too high; no compound was checked; no magnet was checked in this functional."}, "notes": ["One atom of Si took the place of one of Sn or Co in an antiferromagnetic supercell of 64 atoms that repeats every 8.9 Å, and the atoms were relaxed in the fixed cell. Each of three unlike sites was calculated.", "An element's sites are numbered in the order in which the structure lists them.", "The values leave out spin–orbit coupling.", "The remaining notes are on the crystal's structure and ground state.", "r²SCAN puts the magnetic metals Cr, Fe and Co too low in energy beside many of their compounds, so one that has been made can seem unstable, most of all where that element is among its competing phases. r²SCAN puts grey tin, the reference for Sn, about 0.1 eV per atom too far below white tin, the metal (against the real difference in Mehl et al., arXiv:2010.07168). So a metal's formation energy can be about 0.1 eV too high for each Sn atom, as our fit to measured intermetallics also finds, with a wide scatter. That changes its energy above the hull only where elemental Sn is a competing phase.", "r²SCAN can give a metal moments that are too large, or that the real one lacks, and can choose the wrong order."], "caution": "Some of these results are doubtful; see the notes after them.", "structure": {"cell": {"a": 17.213, "b": 6.259, "c": 6.277}, "sites": [["Co", "8d", 0.0789, 0, 0], ["Sn", "8f", 0, 0.162, 0.3386], ["Sn", "16g", 0.1652, 0.2036, 0.7046]], "relaxed_in": "r²SCAN", "starting_structure": "a calculated one from the Materials Project"}, "values": {"heat_of_solution_from_its_element_eV": null, "heat_of_solution_at_saturation_eV": null, "change_of_volume_Å3_per_solute_atom": null}, "ground_state": {"method": "r²SCAN", "program": "dft", "energy_above_hull_meV_per_atom": 92, "magnetic_order": "antiferromagnetic"}, "notes_on_the_results": {"notes": ["With the Si on Co, a check fails. It changes the moments of atoms over 5.1 Å away by up to 0.8 μB, so the supercell has left the crystal's magnetic state. So the numbers below are only as calculated, and none counts as a value.", "Its heat of solution on Sn1 is 0.17 eV, counted from Si (space group Fd-3m). By these energies the host lies above a mixture of other phases, and so can't grow in equilibrium. The conditions that those would set stand in for its growth, with a chemical potential, counted from the element at 0 K, of 0.00 eV for Sn. The heat would be 0.47 eV on Sn2 and 1.16 eV on Co. At saturation the heat on Sn1 is 1.13 eV, with chemical potentials, counted from the elements at 0 K, of −0.96 eV for Si and 0.00 eV for Sn, in equilibrium with elemental Co, elemental Sn and solid Co₃Si (structure by analogy). That heat depends on how stable solid Co₃Si really is, for which only a predicted structure was used. The higher the heat at saturation, the less dissolves. The host lies 92 meV per atom above its competing phases of other formulas, and is taken as level with them for the chemical potentials, which is a convention: setting them by the host and some of those phases could move a heat by many times that much.", "With the Si on Sn1, relaxing moves the nearest atoms: 4 Co by 0.12 Å inwards; 3 Sn by 0.10 to 0.20 Å inwards. The Si ends 0.08 Å off the site, and as nearest neighbours has 4 Co at 2.54 to 2.59 Å and 3 Sn at 2.75 to 2.96 Å. By the cell's stress and the host's bulk modulus, each atom of Si would shrink the crystal by 9.3 Å³, or 44% of a mean atom's volume. The Si has next to no moment.", "On Sn2 the Si would change the volume by −7.6 Å³, and has 2 Co at 2.41 Å and 6 Sn at 2.83 to 3.23 Å.", "No site between the atoms was calculated. Each cell was relaxed again after the Si had been pushed 0.3 Å off its place, so that no symmetry could hold it. That gained no more than 0.02 eV. A lower form may still have been missed. Zero-point motion and the entropy of vibrations are left out."]}, "run_times": {"this_property": ["Choice of a supercell: 3 s on 16 vCPUs (AMD EPYC).", "r²SCAN single point (32 atoms, 200 k-points, spin-polarised): 81 s on 16 vCPUs (AMD EPYC).", "r²SCAN single point, 8 runs (spin-polarised): from 84 s (32 atoms, 200 k-points) to 11 min (64 atoms, 100 k-points) on 16 vCPUs (AMD EPYC), summing to 65 min.", "r²SCAN relaxation in a fixed cell, 9 runs (64 atoms, 16 k-points, spin-polarised): from 3.8 min (4 steps) to 7.9 min (9 steps) on 16 vCPUs (AMD EPYC), summing to 49 min.", "Together these used 31 vCPU-hours.", "Its runs, timed or not, include those on the perfect crystal, but not any shared ones behind its elements' energies and its competing phases."]}}